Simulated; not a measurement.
{"formula": "Ag3S2", "space_group": "Fdd2", "property": "electric field gradients and quadrupole couplings", "method": {"name": "r²SCAN", "program": "dft", "known_error": "In our tests on 74 crystals, 83 quadrupole couplings of various elements lay typically 10% from the measured ones, and within 25% four times in five, though small ones can be far off."}, "notes": ["The gradients are for atoms at rest. Vzz is the tensor's principal value of largest size. A coupling is the size of eQVzz/h, for the isotope's tabulated quadrupole moment Q (Stone, IAEA, INDC(NDS)-0833, 2021). A site's number counts its element's sites in the structure's order."], "caution": "Some of these results are doubtful; see the notes after them.", "structure": {"cell": {"a": 12.924, "b": 16.618, "c": 3.769}, "sites": [["Ag", "8a", 0, 0, 0], ["Ag", "16b", 0.0458, 0.1554, 0.3782], ["S", "16b", 0.1213, 0.2744, 0.7597]], "relaxed_in": "r²SCAN", "starting_structure": "a calculated one from the Alexandria database"}, "values": {"sites": {"Ag1": {"Vzz_1e21_V_per_m2": 9.98, "asymmetry": 0.07}, "Ag2": {"Vzz_1e21_V_per_m2": 11.7, "asymmetry": 0.87}, "S": {"Vzz_1e21_V_per_m2": -3.38, "asymmetry": 0.74, "Vzz_axis": "at 31° to its shortest bond (to Ag)", "isotope": "33S", "quadrupole_coupling_size_MHz": 5.67, "highest_NQR_line_MHz": 3.09}}}, "ground_state": {"method": "r²SCAN", "program": "dft", "energy_above_hull_meV_per_atom": 69, "magnetic_order": "none"}, "notes_on_the_results": {"notes": ["By Löwdin's projections, S's p orbital along the axis of Vzz holds 1.68 electrons, and the two across it 1.58 each on average. These counts move charge from anions to cations, so they compare only between sites with like neighbours, and to about 0.03 electron. In our tests an imbalance of under 0.2 electron followed the gradient poorly.", "At Ag1 and Ag2, a coarser mesh of k-points may change the gradient by up to a quarter, or by 0.04 × 10²¹ V/m² where it is small.", "Where the asymmetry is near 1, Vzz's sign and axis say little."]}, "run_times": {"this_property": ["r²SCAN single point with electric field gradients, 2 runs (10 atoms): 31 s (1,280 k-points) and 42 s (2,500 k-points) on 16 vCPUs (AMD EPYC).", "r²SCAN single point (10 atoms, 540 k-points): 15 s on 16 vCPUs (AMD EPYC).", "Together these used 23 vCPU-minutes."]}}